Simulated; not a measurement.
{"reaction": "[TiOCl(H₂O)₄]⁺ + e⁻ ⇌ [TiCl(OH)₂(H₂O)₃]", "what": "Reduction of Ti(IV) with 1 × chloride, at a net charge of +1, to Ti(III), with no proton", "ligand": {"name": "chloride", "as_a_neutral_molecule": "HCl", "SMILES_without_its_movable_protons,_and_with_its_donors_numbered": "[Cl-:1]"}, "about": "An equilibrium in water at 25 °C and infinite dilution, of the sort that decides what wet etches, cleans and polishes dissolve and keep in solution. A complex here has one central atom, and is given in its lowest form found, with whatever number of bound waters that has. Ions and ligands are crossed to fill series, so many of these species would really precipitate, polymerise or react further, or form too slowly to be seen, and none of that is considered.", "series": ["Reduction of M(IV) with 1 × chloride, at a net charge of +1, to M(III), with no proton", "Reduction of Ti(IV) with 1 × L, at a net charge of +1, to Ti(III), with no proton", "Reduction of Ti(IV) with n × chloride, at a net charge of +1, to Ti(III), with no proton", "Reduction of Ti(IV) with 1 × chloride, at a net charge of q, to Ti(III), with no proton"], "method": {"solvent": "There are two models of the water, both inside a continuum. The fuller one gives each solute 12 explicit outer waters, beyond any that are bound to its centre. The other has no outer waters. The continuum has no hydrogen bonds, and hydrates small or highly charged ions too weakly, so without outer waters a reaction that neutralises charge is often too favourable by many powers of ten.", "structures": "The learned potential OrbMol-v2, with a cheap continuum and corrections from DFT, searched the number of bound waters, the donors, the protons' places, the shape and the conformation. The lowest forms were then relaxed in B3LYP-D4 by PySCF, in C-PCM water with SMD's radii, with def2-SVP on H to F, def2-TZVP on heavier atoms (less the main groups' f functions), and diffuse functions on N, chalcogens and halogens. They were ranked by their free energy in ωB97M-V, the main method, less 8 kJ/mol for each bound water, which is our estimate of its gain from outer waters. The lowest was given outer waters, as were any close second and any likely form with one or two more bound waters, which may last only among outer ones. The lowest of those was then taken, by that method and the potential's vibrations, or by DFT's own where those were in doubt. It's used in every method. The model with no outer waters uses the form from which that cluster was begun, which needn't be its own lowest. Except under its clusters, a species is described below as it is with no outer waters.", "outer_waters": "The learned potential searched about 250 arrangements of the outer waters on that form, and B3LYP-D4 relaxed the whole of the likeliest cluster in which the solute keeps its protons and ligands. Its vibrations are from one-sided differences of DFT's forces, less the potential's estimate of their anharmonic error. A solute X has the chemical potential of X(H₂O)₁₂, less that of (H₂O)₁₂ at a twelfth of the liquid's concentration. One minimum so stands for the liquid's many arrangements. Bound waters may come off as it relaxes, which leaves more than 12 outer ones, and those further ones are subtracted at water's own chemical potential. The solute's conformation isn't searched again among the waters, so it may keep an inner hydrogen bond that they would really open. A free ligand, or an ion with only water's ligands, usually has the mean of two or three independent searches. Any CCSD(T) value with outer waters is ωB97M-V's, plus what CCSD(T) changes in the reaction without them, in which each proton is for this counted as H₃O⁺ less H₂O. There is none if a species has another form among the waters.", "free_energies": "All methods share the terms for nuclear motion: a rigid rotor with B3LYP-D4's unscaled harmonic vibrations, from differences of its forces, with Grimme's free-rotor entropy for modes under about 100 cm⁻¹. Small imaginary wavenumbers, which waters' nearly free turns often give, count as real. The terms include the spin's multiplicity and the symmetry number, which for a complex and its clusters is that of its donors on the nearest ideal polyhedron, halved if it's chiral and its ligand isn't. A linear complex has the whole molecule's, if that is larger. Other forms, conformers and orbital degeneracy aren't counted. Solutes are at 1 mol/L, and water is the pure liquid.", "stand_ins": "So it searched again, with a closed-shell element standing in for the centre, for the outer waters of [TiOCl(H₂O)₄]⁺, and for the outer waters of [TiCl(OH)₂(H₂O)₃]. DFT relaxed both results with the real element, and the second was taken if it was clearly lower or a new form.", "energies": "Final energies are single points by PySCF, in the def2-TZVPD basis with density fitting, in SMD's continuum of water at 25 °C, with SMD18's radii for Br and I and at least 2 Å for each metal. Elements past Kr have def2's scalar-relativistic core potentials, and there is no other relativity, no spin–orbit coupling and no counterpoise correction. The second continuum is C-PCM, with 1.2 times the van der Waals radii (1.32 Å for H, and at least 2.4 Å for metals) and no surface tensions. The values in a vacuum are on the same structures. There most ions with two or more negative charges don't bind their last electrons, which only the basis holds in. Open shells are unrestricted. Several fillings of the centre's open shell were tried where its levels lie close.", "water": "With outer waters, a water molecule's chemical potential is the step from (H₂O)₁₂ to (H₂O)₁₃, by the means of about 16 searches of each. Without them, it's that of one molecule in the continuum, at 55.34 mol/L.", "protons": "With outer waters, the proton's chemical potential is calculated, as the step from (H₂O)₁₂ to H⁺(H₂O)₁₂. Without them it isn't calculated: its hydration free energy is −1112.5 kJ/mol, which Tissandier and colleagues derived from measurements (as given by Kelly, Cramer and Truhlar, J. Phys. Chem. B 111, 408).", "electrons": "The electron is at the standard hydrogen electrode, with H₂ gas at 1 bar calculated in the same method.", "properties": "Charges, spins and Wiberg's bond orders are of ωB97M-V's orbitals in SMD, in intrinsic atomic orbitals that are built on the free atoms' Hartree–Fock orbitals. The frontier levels are that calculation's too, where the lowest empty one is often a diffuse state, and the dipole is about the centre of mass.", "tests": "Of 464 species that were searched again with twice the starts, 13 came out over 14 kJ/mol lower with outer waters, which is 2.5 powers of ten in a constant, and 13 as much higher. The largest fall was 25 kJ/mol. Of 925 searches of outer waters on ions that had several, 1 ended over 25 kJ/mol above their middle one, or the lower of two. Such a stray is left out, but wouldn't be noticed in a complex with a ligand, which nearly always has only one. In 189 reactions with no outer waters, ωB97M-V/def2-QZVPPD was 2.9 kJ/mol from the main method on average (4.2% of their free energies' mean size). In 189 reactions with no outer waters, ωB97M-V by Psi4 was 0.9 kJ/mol from the main method on average (1.3% of their free energies' mean size).", "runs": "The runs below include those on rival forms, whose warnings needn't apply to the forms that are used."}, "results": [{"model": "with 12 outer waters", "equation": "[TiOCl(H₂O)₄]⁺ + e⁻ ⇌ [TiCl(OH)₂(H₂O)₃]", "known_error": "Against 76 potentials that were measured, or follow from measured constants, ωB97M-V's values with 12 outer waters were 0.20 V off on average (34% of their mean size), with a mean error of +0.12. The other methods' average misses were: PBE0-D3(BJ) 0.19, r²SCAN-D4 0.31, CCSD(T) 0.08 (on 12). Between like-charged cases that differ only in the ion or the ligand, the 104 changes were off by 35% of their measured mean size, and 96% of the 83 of 0.2 V or more had the right sign. Within one oxidation state, the 46 changes were off by 14% of their measured mean size, and 100% of the 35 of 0.2 V or more had the right sign. The check of ωB97M-V, whose marks were 0.3 V, 50% and 85%, was passed. For the 4 with this case's charges, the mean error was +0.19. For the 6 with this ligand, the mean error was +0.02, with a standard deviation of 0.19. Too few have this ion to give an error for those.", "scatter": "Independent searches of one solute's outer waters scatter by about 6 kJ/mol, which here is a standard deviation of about 0.08 in the value.", "standard potential against the hydrogen electrode, in V": {"ωB97M-V": -0.26, "PBE0-D3(BJ)": -0.37, "r²SCAN-D4": -0.78}, "agreement": "The 3 methods agree in sign, and span 0.52, or 200% of ωB97M-V's value. They share the structures and the model of the water, whose errors aren't in that spread."}, {"model": "with no outer waters", "equation": "[TiOCl(H₂O)₄]⁺ + e⁻ ⇌ [TiCl(OH)₂(H₂O)₃]", "known_error": "Against 76 potentials that were measured, or follow from measured constants, ωB97M-V's values with no outer waters were 0.47 V off on average (83% of their mean size), with a mean error of +0.43. The other methods' average misses were: PBE0-D3(BJ) 0.36, r²SCAN-D4 0.27, LC-ωPBE-D3(BJ) 0.44, CCSD(T) 0.29 (on 12). Between like-charged cases that differ only in the ion or the ligand, the 104 changes were off by 29% of their measured mean size, and 99% of the 83 of 0.2 V or more had the right sign. Within one oxidation state, the 46 changes were off by 18% of their measured mean size, and 100% of the 35 of 0.2 V or more had the right sign. The check of ωB97M-V, whose marks were 0.3 V, 50% and 85%, was missed. For the 4 with this case's charges, the mean error was +0.48. For the 6 with this ligand, the mean error was +0.51, with a standard deviation of 0.38. Too few have this ion to give an error for those.", "standard potential against the hydrogen electrode, in V": {"ωB97M-V": 0.02, "PBE0-D3(BJ)": -0.26, "r²SCAN-D4": -0.63, "LC-ωPBE-D3(BJ)": -0.12}, "agreement": "The 4 methods differ in sign, and span 0.65. They share the structures and the model of the water, whose errors aren't in that spread.", "in_another_continuum": {"ωB97M-V in C-PCM": 0.23}}], "free_energy's_parts_kJ_per_mol, with H₂ as the reductant": {"ωB97M-V energy in a vacuum": 896.2, "ωB97M-V SMD solvation": 244.7, "the protons' cited hydration": -1112.5, "B3LYP-D4 nuclear motion, with spin and symmetry": -30.2, "total with no outer waters": -1.9, "ωB97M-V change to the model with outer waters": 26.9, "total with 12 outer waters": 25.0}, "species": [{"species": "[TiOCl(H₂O)₄]⁺", "spin": "singlet", "coordination_number": 6, "shape": "distorted octahedral", "opposite_each_other": ["Cl and H₂O", "H₂O and H₂O", "H₂O and O"], "bonds_to_the_centre": [{"donor": "Cl", "B3LYP-D4_lengths_Å": [2.333], "ωB97M-V_bond_orders": [0.73]}, {"donor": "O", "B3LYP-D4_lengths_Å": [1.623], "ωB97M-V_bond_orders": [2.06]}, {"donor": "H₂O", "B3LYP-D4_lengths_Å": [2.095, 2.097, 2.149, 2.407], "ωB97M-V_bond_orders": [0.38, 0.38, 0.32, 0.16]}], "ωB97M-V_charges_e": {"Ti": 1.34, "Cl": -0.51, "H₂O, on average": 0.19, "O": -0.57}, "most_positive_proton": {"on": "O", "ωB97M-V_charge_e": 0.452, "B3LYP-D4_bond_length_Å": 0.972}, "ωB97M-V_levels_eV": {"highest filled": -10.607, "lowest empty": -0.027}, "ωB97M-V_dipole_D": 16.85, "ωB97M-V_SMD_solvation_energy_kJ_per_mol": -418.5, "B3LYP-D4_zero_point_energy_kJ_per_mol": 269.9, "symmetry_number": 1, "searched": {"relaxations by the learned potential": 264, "constitutions ranked by DFT": 17, "forms that DFT began to relax": 6}, "other_forms": [{"form": "[TiCl(OH)₂(H₂O)₃]⁺", "spin": "singlet", "shape": "octahedral", "donors": {"Cl": 1, "H₂O": 3, "OH": 2}, "free_energy_above_it_with_no_outer_waters_kJ_per_mol": {"ωB97M-V": 4.0, "PBE0-D3(BJ)": -0.9, "r²SCAN-D4": -7.2, "LC-ωPBE-D3(BJ)": 8.8}}, {"form": "[TiOCl(H₂O)₃]⁺", "spin": "singlet", "shape": "trigonal bipyramidal", "donors": {"Cl": 1, "H₂O": 3, "O": 1}, "free_energy_above_it_with_no_outer_waters_kJ_per_mol": {"ωB97M-V": 16.5, "PBE0-D3(BJ)": 11.6, "r²SCAN-D4": 15.8, "LC-ωPBE-D3(BJ)": 12.8}}], "B3LYP-D4_harmonic_wavenumbers_cm⁻¹": "76 108 120 128 139 145 154 176 177 183 186 222 233 260 276 322 329 335 348 393 416 434 494 628 636 664 1004 1572 1574 1580 1609 3728 3730 3738 3755 3804 3807 3812 3832", "B3LYP-D4_atoms_Å": "Ti 0.000 0.000 0.000; Cl 0.903 0.240 2.137; O -1.940 -0.185 0.775; O -0.973 0.459 -1.860; O 0.239 -1.564 -0.362; O 1.734 0.730 -0.921; O -0.486 2.348 0.208; H -2.536 -0.851 0.391; H -2.465 0.623 0.910; H -1.383 -0.289 -2.327; H -1.606 1.195 -1.913; H 1.810 1.683 -1.104; H 2.096 0.259 -1.691; H 0.053 2.836 0.850; H -0.491 2.897 -0.593", "forms_compared_with_outer_waters": {"about": "Each is from its own search, and as DFT left it. Their free energies are by ωB97M-V and the learned potential's vibrations, and are unsure by about 10 kJ/mol. ", "forms": [{"form": "[TiOCl(H₂O)₄]⁺", "spin": "singlet", "shape": "octahedral", "donors": {"Cl": 1, "H₂O": 4, "O": 1}, "free_energy_kJ_per_mol": 0}, {"form": "[TiCl(OH)₂(H₂O)₃]⁺", "spin": "singlet", "shape": "octahedral", "donors": {"Cl": 1, "H₂O": 3, "OH": 2}, "free_energy_kJ_per_mol": 10}]}, "its_clusters_with_outer_waters": [{"hydrogen_bonds_given_to_the_outer_waters": 8, "hydrogen_bonds_taken_from_them": 2, "ωB97M-V_charge_on_them_e": 0.55, "B3LYP-D4_bonds_to_the_centre_Å": {"Cl": [2.351], "O": [1.639], "H₂O": [2.048, 2.077, 2.079, 2.56]}, "ωB97M-V_chemical_potential_less_that_with_no_outer_waters_kJ_per_mol": -33.9}], "the_first_cluster's_B3LYP-D4_atoms_Å": "Ti 0.000 0.000 0.000; Cl 0.196 1.032 2.103; O -1.906 -0.696 0.446; O -0.593 -0.214 -1.981; O 0.722 -1.460 0.182; O 1.636 1.001 -0.720; O -1.201 2.172 -0.628; H -2.113 -1.557 -0.024; H -2.663 -0.064 0.290; H -0.517 -1.090 -2.451; H -0.524 0.534 -2.616; H 1.734 2.000 -0.797; H 2.152 0.580 -1.464; H -0.886 3.001 -0.185; H -1.066 2.319 -1.586; O -3.663 1.265 0.025; H -2.865 1.759 -0.290; H -4.226 1.159 -0.757; O 2.106 -2.729 -1.867; H 2.490 -1.910 -2.253; H 1.699 -2.400 -1.034; O 1.278 4.068 -3.535; H 1.011 4.963 -3.792; H 1.915 3.754 -4.232; O 2.863 2.932 -5.408; H 2.439 2.046 -5.322; H 3.784 2.801 -5.137; O 1.987 3.589 -0.952; H 2.924 3.838 -0.765; H 1.809 3.826 -1.895; O -0.382 -2.674 -2.901; H 0.569 -2.826 -2.646; H -0.469 -2.921 -3.834; O -2.240 -3.002 -0.834; H -1.637 -2.968 -1.612; H -3.123 -3.164 -1.201; O 2.892 -0.197 -2.742; H 2.400 0.065 -3.562; H 3.818 0.044 -2.897; O -0.158 4.436 0.479; H 0.692 4.265 0.001; H -0.510 5.250 0.088; O -0.550 2.081 -3.444; H 0.058 2.867 -3.485; H -1.319 2.304 -3.991; O 4.581 4.209 -0.315; H 4.861 5.103 -0.569; H 5.223 3.623 -0.746; O 1.420 0.637 -4.871; H 0.622 1.052 -4.474; H 1.096 0.002 -5.528"}, {"species": "[TiCl(OH)₂(H₂O)₃]", "spin": "doublet", "spins_tried": ["doublet"], "ωB97M-V_⟨S²⟩": 0.752, "coordination_number": 6, "shape": "octahedral", "opposite_each_other": ["Cl and OH", "H₂O and H₂O", "H₂O and OH"], "bonds_to_the_centre": [{"donor": "Cl", "B3LYP-D4_lengths_Å": [2.532], "ωB97M-V_bond_orders": [0.42]}, {"donor": "OH", "B3LYP-D4_lengths_Å": [1.876, 1.94], "ωB97M-V_bond_orders": [0.88, 0.7]}, {"donor": "H₂O", "B3LYP-D4_lengths_Å": [2.166, 2.17, 2.283], "ωB97M-V_bond_orders": [0.31, 0.3, 0.23]}], "ωB97M-V_charges_e": {"Ti": 1.29, "Cl": -0.71, "H₂O, on average": 0.15, "OH, on average": -0.52}, "ωB97M-V_spin_on_the_centre": 0.98, "most_positive_proton": {"on": "O", "ωB97M-V_charge_e": 0.434, "B3LYP-D4_bond_length_Å": 0.971}, "ωB97M-V_levels_eV": {"highest filled": -7.733, "lowest empty": 0.526}, "ωB97M-V_dipole_D": 10.17, "ωB97M-V_SMD_solvation_energy_kJ_per_mol": -173.8, "B3LYP-D4_zero_point_energy_kJ_per_mol": 259.7, "symmetry_number": 1, "searched": {"relaxations by the learned potential": 132, "constitutions ranked by DFT": 6, "forms that DFT began to relax": 7}, "other_forms": [{"form": "[TiCl(OH)₂(H₂O)₂]", "spin": "doublet", "shape": "trigonal bipyramidal", "donors": {"Cl": 1, "OH": 2, "H₂O": 2}, "free_energy_above_it_with_no_outer_waters_kJ_per_mol": {"ωB97M-V": 0.5, "PBE0-D3(BJ)": -5.3, "r²SCAN-D4": -1.3, "LC-ωPBE-D3(BJ)": -3.7}}], "B3LYP-D4_harmonic_wavenumbers_cm⁻¹": "71 99 108 128 132 144 154 165 171 181 187 206 208 221 236 258 285 301 350 364 394 472 528 545 558 599 607 729 1555 1574 1580 3741 3745 3747 3789 3816 3820 3822 3824", "B3LYP-D4_atoms_Å": "Ti 0.000 0.000 0.000; Cl -0.542 -1.723 1.774; O 1.348 -1.399 -0.958; O 0.797 1.466 -0.989; O -1.009 1.523 1.172; O 1.711 0.304 1.480; O -1.502 -0.467 -1.023; H -0.741 2.447 1.041; H -2.082 -1.198 -0.768; H 1.511 1.259 -1.610; H 1.755 -2.103 -0.428; H 2.581 0.504 1.097; H 2.046 -1.060 -1.542; H -1.101 1.400 2.131; H 1.842 -0.459 2.067", "its_clusters_with_outer_waters": [{"hydrogen_bonds_given_to_the_outer_waters": 8, "hydrogen_bonds_taken_from_them": 6, "ωB97M-V_charge_on_them_e": 0.14, "B3LYP-D4_bonds_to_the_centre_Å": {"Cl": [2.89], "OH": [1.856, 1.977], "H₂O": [2.139, 2.146, 2.21]}, "ωB97M-V_chemical_potential_less_that_with_no_outer_waters_kJ_per_mol": -14.1}], "the_first_cluster's_B3LYP-D4_atoms_Å": "Ti 0.000 0.000 0.000; Cl -0.999 -2.294 1.446; O 1.398 -1.390 -0.998; O 1.001 1.533 -0.746; O -1.165 1.313 1.222; O 1.396 -0.042 1.629; O -1.362 -0.327 -1.218; H -1.109 2.291 1.056; H -1.793 -1.187 -1.394; H 1.785 1.300 -1.272; H 1.729 -2.094 -0.385; H 2.369 -0.005 1.416; H 2.204 -0.924 -1.350; H -1.138 1.196 2.209; H 1.270 -0.489 2.495; O -1.098 0.998 3.909; H -0.479 0.251 4.070; H -0.689 1.764 4.338; O 0.174 -3.046 -2.885; H 0.655 -2.448 -2.268; H 0.704 -3.857 -2.910; O -0.880 3.985 0.757; H -0.844 3.911 -0.227; H 0.063 3.951 1.020; O 0.553 -1.232 3.927; H 0.006 -1.851 3.397; H 1.016 -1.770 4.587; O 1.820 3.101 1.281; H 1.528 2.594 2.055; H 1.565 2.513 0.511; O 3.499 0.121 -1.652; H 4.218 -0.185 -2.224; H 3.850 0.099 -0.725; O -0.567 3.348 -1.914; H -0.017 3.961 -2.423; H 0.064 2.656 -1.562; O 4.193 -2.327 2.311; H 3.411 -2.716 1.856; H 4.916 -2.950 2.146; O 4.533 2.642 1.693; H 3.586 2.886 1.550; H 4.723 2.899 2.608; O 3.986 0.058 0.998; H 4.346 0.886 1.394; H 4.290 -0.724 1.515; O -2.207 -3.074 -1.462; H -1.380 -3.188 -1.986; H -1.903 -3.071 -0.533; O 1.961 -3.259 0.899; H 1.047 -3.130 1.239; H 2.000 -4.185 0.613"}], "run_times": ["a search by a learned potential (OrbMol-v2, with a cheap continuum), with single points by B3LYP-D4 in C-PCM water in PySCF, 2 runs (3 to 18 atoms): 18 to 151 s each on 8 vCPUs (AMD EPYC).", "relaxation of the likeliest forms by B3LYP-D4 in C-PCM water, in PySCF, 2 runs (15 to 18 atoms): 433 to 575 s each on 8 vCPUs (AMD EPYC).", "a search by a learned potential (OrbMol-v2, with a cheap continuum), with single points and forces by B3LYP-D4 in C-PCM water in PySCF, 2 runs (15 to 21 atoms): 181 to 253 s each on 8 vCPUs (AMD EPYC, Intel Xeon).", "relaxation of the likeliest forms by B3LYP-D4 in C-PCM water, in PySCF (3 atoms): 17 s on 4 vCPUs (AMD EPYC).", "vibrations by B3LYP-D4 in C-PCM water, in PySCF, 3 runs (2 to 12 atoms): 5 to 324 s each on 4 vCPUs (AMD EPYC, Intel Xeon).", "def2-TZVPD single points in PySCF, in four functionals in SMD water, and in ωB97M-V also in C-PCM and a vacuum, 10 runs (2 to 15 atoms): 5 to 410 s each on 4 vCPUs (AMD EPYC, Intel Xeon).", "vibrations by B3LYP-D4 in C-PCM water, in PySCF, 4 runs (12 to 15 atoms): 148 to 239 s each on 16 vCPUs (AMD EPYC).", "a search for forms with more bound waters by a learned potential (OrbMol-v2, with a cheap continuum), with single points by B3LYP-D4 in C-PCM water in PySCF (18 atoms): 57 s on 8 vCPUs (AMD EPYC).", "a search of outer waters by a learned potential (OrbMol-v2, with a cheap continuum), 3 runs (51 atoms): 512 to 864 s each on 32 vCPUs (AMD EPYC, Intel Xeon).", "relaxation with outer waters by B3LYP-D4 in C-PCM water, in PySCF, 6 runs (51 atoms): 609 to 2,021 s each on 16 vCPUs (AMD EPYC, Intel Xeon).", "a search of outer waters by a learned potential (OrbMol-v2, with a cheap continuum), with a closed-shell stand-in for the centre, 3 runs (51 atoms): 702 to 1,211 s each on 32 vCPUs (AMD EPYC, Intel Xeon).", "def2-TZVPD single points in PySCF, in three functionals in SMD water, 3 runs (51 atoms): 1,067 to 1,169 s each on 16 vCPUs (AMD EPYC, Intel Xeon).", "vibrations with outer waters by B3LYP-D4 in C-PCM water, in PySCF, 5 runs (51 atoms): 1,558 to 1,911 s each on 32 vCPUs (AMD EPYC, Intel Xeon).", "relaxation by B3LYP-D4 in C-PCM water, in PySCF (2 atoms): 17 s on 4 vCPUs (AMD EPYC)."]}